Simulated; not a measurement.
{"formula": "Eu3BiO7", "space_group": "P-1", "property": "relaxed structure and formation energy", "method": {"name": "r²SCAN", "program": "dft", "known_error": "On oxides and halides in our tests, it missed measured formation enthalpies by 0.07 eV per atom and volumes by 1% on average. Its competing phases and elements may have used any of our builds. Put on one zero, their energies agreed within 0.13 meV per atom in nine of ten, but about one magnetic run in fifty ended in another state."}, "notes": ["A learned potential took the relaxation's first steps, and DFT finished it. No distortion of lower symmetry was looked for, except any that an order of spins or orbitals brings, so the crystal may be unstable against one.", "The values with spin–orbit coupling rest on a further run, with no atom moved and the spins started along c. All the others leave it out. In our tests on four compounds of Pb, formation energies lay 0.12 eV per atom below measured enthalpies on average without the coupling, and 0.03 below with it.", "The hull is built from a list of measured and predicted phases of these elements, in the same method. Most of those were relaxed by a learned potential and then loosely by DFT, which in a few left the potential's cell as it was.", "Without spin–orbit coupling, which lowers free atoms of Tl, Pb, Bi and Po, the cohesive energy is too high.", "A label such as Eu1 counts that element's sites, in the structure's order.", "Our list of phases has no other structure of this formula, so none was compared.", "r²SCAN puts Eu's filled 4f levels too high, which narrows the gap of a compound of divalent Eu or closes it, and its volume can be 5% too small. It also binds trivalent Eu too weakly, by about 0.6 eV for each Eu atom beyond its usual error, in our test against measurement.", "Beside the open 4f shell of trivalent Ce, Eu or Yb, the gap in r²SCAN usually opens at the 4f levels, and was 4 to 8 times too narrow in our tests on five oxides.", "r²SCAN can choose the wrong magnetic order, or give one to a crystal that really has none."], "caution": "Some of these results are doubtful; see the notes after them.", "structure": {"cell": {"a": 6.562, "b": 6.619, "c": 7.792, "alpha": 89.89, "beta": 72.74, "gamma": 81.5}, "sites": [["Eu", "2i", 0.0052, 0.5347, 0.2472], ["Eu", "2i", 0.4673, 0.2667, 0.3818], ["Eu", "2i", 0.4863, 0.254, 0.8795], ["Bi", "1a", 0, 0, 0], ["Bi", "1b", 0, 0, 0.5], ["O", "2i", 0.0729, 0.2911, 0.0126], ["O", "2i", 0.0742, 0.2945, 0.4527], ["O", "2i", 0.0871, 0.8886, 0.227], ["O", "2i", 0.3325, 0.9226, 0.4511], ["O", "2i", 0.346, 0.9291, 0.8841], ["O", "2i", 0.3513, 0.4431, 0.6655], ["O", "2i", 0.3632, 0.4569, 0.1567]], "relaxed_in": "r²SCAN", "before_relaxation": {"source": "a guess, made by putting other elements into another crystal's structure, and relaxing or resizing it with learned potentials", "space_group": "P-1", "cell": {"a": 6.568, "b": 6.626, "c": 7.797, "alpha": 89.92, "beta": 72.77, "gamma": 81.47}, "sites": [["Eu", "2i", 0.0054, 0.5337, 0.2474], ["Eu", "2i", 0.468, 0.2667, 0.3817], ["Eu", "2i", 0.4861, 0.2546, 0.8792], ["Bi", "1a", 0, 0, 0], ["Bi", "1b", 0, 0, 0.5], ["O", "2i", 0.0727, 0.2934, 0.0118], ["O", "2i", 0.0761, 0.2956, 0.4527], ["O", "2i", 0.0897, 0.8861, 0.2266], ["O", "2i", 0.3347, 0.9213, 0.4501], ["O", "2i", 0.3471, 0.9297, 0.8845], ["O", "2i", 0.3519, 0.4443, 0.6653], ["O", "2i", 0.3637, 0.456, 0.1566]]}}, "values": {"formation_energy_eV_per_atom": -2.528, "energy_above_hull_meV_per_atom": 0, "cohesive_energy_eV_per_atom": 5.14, "band_gap_eV": 0.15, "gap_is_direct": false, "least_direct_gap_eV": 0.19, "density_g_per_cm3": 8.08, "volume_Å3_per_atom": 14.51, "magnetic_order": "ferromagnetic", "kind_of_order_is_decided_in_this_method": true, "net_moment_μB_per_formula_unit": 18.0, "formation_energy_with_spin_orbit_eV_per_atom": -2.505, "band_gap_with_spin_orbit_eV": 0.15, "dimensions_of_bonding": 3, "is_polar": false, "nearest_neighbours_Å": {"Bi–O": 2.06, "Eu–O": 2.22}, "neighbours": {"Eu1": "7 O at 2.22 to 2.48 Å", "Eu2": "7 O at 2.35 to 2.56 Å", "Eu3": "8 O at 2.26 to 2.69 Å [distorted EuO₈ cube]", "Bi1 and Bi2": "6 O at 2.06 to 2.16 Å [BiO₆ octahedron, angles 80 to 100°]", "O1, O2, O4 and O5": "1 Bi at 2.06 to 2.16 Å and 3 Eu at 2.34 to 2.68 Å", "O3": "2 Bi at 2.11 and 2.13 Å (133° apart) and 2 Eu at 2.47 and 2.69 Å", "O6 and O7": "4 Eu at 2.22 to 2.40 Å"}, "shortest_distances_of_other_pairs_Å": {"Eu–Bi": 3.63, "Eu–Eu": 3.63, "Bi–Bi": 3.9}, "lowest_mixture_of_other_formulas": [{"formula": "Eu6BiO12", "space_group": "R-3", "share_of_atoms": 0.72, "formation_energy_eV_per_atom": -2.727, "structure_is_by_analogy": true}, {"formula": "EuBiO4", "space_group": "P2_1/c", "share_of_atoms": 0.204, "formation_energy_eV_per_atom": -1.917, "structure_is_by_analogy": true}, {"formula": "Eu3Bi5O12", "space_group": "I-43m", "share_of_atoms": 0.076, "formation_energy_eV_per_atom": -2.016, "structure_is_by_analogy": true}], "energy_above_that_mixture_meV_per_atom": -21}, "notes_on_the_results": {"notes": ["Through its 7 O, Eu1 shares edges with 7 Eu and 2 Bi, and corners with 1 Eu and 2 Bi. Through its 7 O, Eu2 shares edges with 8 Eu and 1 Bi, and corners with 1 Eu and 2 Bi. Through its 8 O, Eu3 shares edges with 9 Eu and 3 Bi. Through its 6 O, each Bi shares edges with 6 Eu, and corners with 4 Eu and 2 Bi (Bi–O–Bi 133°).", "The formation energy is relative to distorted bcc Eu (antiferromagnetic in r²SCAN), rhombohedral Bi and O₂ molecules.", "The relaxed crystal is itself among the listed phases, one built by analogy with a form of Gd₃SbO₇.", "Its Eu has a moment of about 6 μB, which marks it as trivalent, or nearly so. The real trivalent ion has no moment in its ground state, since its orbital moment, which is left out here, cancels its spin. r²SCAN also puts its one empty majority-spin 4f level at or just above the Fermi level, which closes any real gap or makes it far too narrow.", "The band gap is indirect, from the zone-boundary point k = (0.5, 0.5, 0) to a point near k = (−0.12, 0.1, 0.02). Both edges of the gap belong to the majority spin. The least direct gap within one spin lies at the zone-boundary point k = (0.5, 0.5, 0). Here k is in the reciprocal axes of the conventional cell.", "Spin–orbit coupling changes the gap by at most a third, and on average narrows the direct gaps by under a third of the least one, so the bands are taken not to be inverted by it."]}, "run_times": {"relaxation_and_ground_state": ["The learned potential PET-OMat, first guess at the structure, which DFT may not use (22 atoms): 12 s on 4 vCPUs (AMD EPYC).", "r²SCAN single point, 45 runs (spin-polarised): from 10 s (22 atoms, 36 k-points) to 1.8 min (22 atoms, 144 k-points) on 16 vCPUs, summing to 29 min.", "r²SCAN relaxation (22 atoms, 72 k-points, spin-polarised, 5 steps): 66 s on 16 vCPUs (Intel Xeon).", "r²SCAN single point with band energies, 3 runs (22 atoms, spin-polarised): from 36 s (48 k-points, bands at 21 k-points) to 2.6 min (144 k-points, bands at 198 k-points) on 16 vCPUs (Intel Xeon), summing to 4.2 min.", "r²SCAN+SOC single point with band energies, 2 runs (22 atoms, 48 k-points): 96 s (with a search for the band edges over many further k-points) and 1.8 min (bands at 21 k-points) on 16 vCPUs (Intel Xeon).", "Together these used 9.9 vCPU-hours."]}}